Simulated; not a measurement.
{"formula": "GaAlP2", "space_group": "R3m", "property": "point defect", "of": {"defect": "Mg on Ga's site"}, "method": {"name": "r²SCAN supercell at one k-point, searched from several starting structures in PBEsol, corrected for its size, and set against HSE06's band edges", "program": "VASP 6.6.1, with our DFT code for the band edges and the permittivity, and pydefect 0.10.1 for the correction", "known_error": "Twenty-four acceptors' levels were 0.26 eV from measured ones on average, and mostly too deep; formation energies were 0.5 eV off for Schottky and Frenkel pairs, nearly all in halides, and a like calculation of neutral oxygen vacancies was 0.8 eV off."}, "notes": ["Charges from +1 to −1 were calculated, in a supercell of 48 atoms whose images lie 10.2 Å apart. There, at one mean-value k-point, away from Γ, VASP relaxed six defect structures with PBEsol, and then, with r²SCAN, the best at each charge that the defect held. A relaxation stops, often at its first step in the second functional, once it is predicted to gain under 4 meV more in the first or 8 meV in the second, and that gain is counted. One that runs out of steps may have up to 50 meV left. The size correction (after Kumagai and Oba) uses a static permittivity of 10.4 to 10.5 by axis.", "Only the nearest neighbours are listed, so longer bonds may be left out.", "The remaining notes are on the crystal's structure and ground state.", "The gap in r²SCAN is typically 20 to 30% too narrow, by our tests."], "values": {"host_band_gap_eV": 2.26, "stable_charges": [0, -1], "transition_levels": [{"charges": "0/-1", "above_valence_band_eV": 0.07, "below_conduction_band_eV": 2.19, "kind": "shallow acceptor"}], "formation_energy_with_fermi_level_at_valence_band_top_eV": {"0": 1.68, "-1": 1.74}, "formation_energy_with_fermi_level_in_mid_gap_eV": 0.61, "growth_for_these_energies": {"favours_the_defect": "most", "chemical_potentials_from_elements_at_0_K_eV": {"Mg": -1.25, "Ga": -0.86}, "in_equilibrium_with": ["solid AlP from the Materials Project", "solid Mg₃P₂ from the Materials Project", "solid MgP₄ from the Materials Project"]}}, "structure": {"cell": {"a": 3.866, "c": 18.936}, "sites": [["Ga", "3a", 0, 0, 0], ["Al", "3a", 0, 0, 0.4997], ["P", "3a", 0, 0, 0.125], ["P", "3a", 0, 0, 0.6249]], "relaxed_in": "r²SCAN", "starting_structure": "a guess, made by putting other elements into another crystal's structure, and relaxing or resizing it with learned potentials"}, "ground_state": {"method": "r²SCAN", "program": "our DFT code", "energy_above_hull_meV_per_atom": 3, "magnetic_order": "none"}, "notes_on_the_results": {"notes": ["Aligned by the mean electrostatic potential, HSE06's valence-band top lies 0.29 eV below r²SCAN's, and its conduction-band bottom 0.09 eV above r²SCAN's, whose gap is 1.89 eV with the supercell's settings. Unless it is said below, a deep level stays put while those edges move, so its depth changes by that edge's shift.", "The level (0/−1) is shallow: no deeper state of its hole was found by a search that began in PBEsol, and a hydrogen-like model with a calculated band mass of 0.55 free-electron masses binds it by roughly 0.069 eV.", "At a charge of −1, it has 4 P at 2.46 Å, where Ga had 4 P at 2.37 Å.", "These energies put the crystal 3 meV per atom above its competing phases of other formulas, which is within the functional's error, so it is taken as level with them, which narrows the chemical potentials' range or fixes them.", "With the Fermi level less than 0.52 eV below the conduction-band bottom its energy is below zero, so it would form until it had pushed the Fermi level back."]}, "run_times": {"this_property": ["Our DFT code, r²SCAN single point (4 atoms, 108 k-points): 4 s on 4 vCPUs (AMD EPYC).", "Our DFT code, HSE06 single point with band energies (4 atoms, 108 k-points, bands at 1 k-point): 13 s on 16 vCPUs (AMD EPYC).", "Our DFT code, r²SCAN single point with band energies (4 atoms, 256 k-points, bands at 4 k-points): 3 s on 4 vCPUs (AMD EPYC).", "Our DFT code, r²SCAN DFPT Γ-point phonons, permittivity and Born charges with their ground state (4 atoms, 196 k-points, further k-points of its own for the field's response): 23 s on 4 vCPUs (AMD EPYC).", "pydefect, finite-size charge corrections, 5 runs: 2 to 3 s each on 4 vCPUs (AMD EPYC), summing to 11 s.", "Its runs, timed or not, include those on the perfect crystal, and any on an element, but not those behind its hull of competing phases."]}}